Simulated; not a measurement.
{"property": "migration barrier, by several methods", "host": "HfSiO4", "host_structure": "zircon-type", "defect": "interstitial N", "charge": -3, "unpaired_electrons": 0, "definition": "The highest point of the lowest path that was found on which the guest can travel without end in at least one direction, counted from the defect's lowest form (a form is a relaxed local minimum), at a fixed charge and spin. As for diffusion in equilibrium, the path needn't pass through that form, though a guest that starts there has to get out of it first. The guest may take a host atom's site while that atom stays beside it (within 3.3 Å for the lowest form, unless the path has a lower one, and about 4.7 Å on the way, or 0.3 Å more in the larger cell). It leaves out the energy to form the defect, and any trapping at others. That path is r²SCAN's, for travel along [0 1 0]. A rough first look in r²SCAN tried the charges +3, +1, −1 and −3. This one was taken as the lowest of those over part of the gap. It needn't be the stable one at a given Fermi level.", "in_every_method": "The structures are r²SCAN's, in fixed supercells on the host's r²SCAN lattice, and the other methods' values are at those. A method shares the doubts of those that it builds on. There is no zero-point, thermal or spin–orbit term, and the two functionals have no added dispersion term. The values are for supercells with no spin polarisation, and a state with opposite moments on two parts of the defect can be lower. A charged cell has a uniform background, and no correction, which would nearly cancel in a barrier.", "check_against_measurements": "The only measured barriers of interstitials in oxides were of H, Li and He in TiO₂, SnO₂ and In₂O₃. The methods agreed far better with each other than with those. The search can miss a lower form or path, which no later method would mend, and a measured barrier can include trapping or be along a harder direction.", "methods": [{"method": "r²SCAN", "program": "dft", "how": "Plane-wave PAW DFT, on the host's r²SCAN lattice, with the supercell fixed and all atoms free. Forms were relaxed from many starts and joined by climbing-image elastic bands, in r²SCAN at 420 eV, in 96 sites with one mean-value k-point. The search then went on from its low forms and hops in 324 sites with the Γ point. In all it took 167 relaxations and 120 bands in r²SCAN. r²SCAN's barrier is from single points on the deciding structures, at 520 eV with one mean-value k-point. Those runs were made earlier, and aren't among the times below.", "known_error": "It missed 5 measured barriers in oxides by 0.42 eV on average (at worst 1.16 too low).", "barrier_eV": 1.64}, {"method": "HSE06", "program": "dft", "how": "r²SCAN's value, plus the change from r²SCAN to HSE06 in self-consistent single points, in 96 sites at 520 eV with one mean-value k-point.", "known_error": "It missed 5 measured barriers in oxides by 0.44 eV on average (at worst 1.17 too low).", "barrier_eV": 1.66}, {"method": "RPA+ on r²SCAN's orbitals", "program": "dft", "how": "r²SCAN's value, plus the change from r²SCAN to exact exchange with random-phase correlation and a local short-range correction, evaluated once on r²SCAN's orbitals. That is for the whole cell of 96 sites at 500 eV, without the cores' correlation, at the one k-point (½, ½, 0).", "known_error": "It missed 5 measured barriers in oxides by 0.47 eV on average (at worst 1.16 too low). Another k-point moved its change by up to 0.24 eV in a test with a small gap, and by 0.03 or less in four others.", "barrier_eV": 1.56, "each_run_with_its_scf": ["28.8 minutes on 32 vCPUs, with 28 GiB", "29.8 minutes on 32 vCPUs, with 28 GiB"]}, {"method": "RPA+ on HSE06's orbitals", "program": "dft", "how": "HSE06's value, plus the change from HSE06 to exact exchange with random-phase correlation and a local short-range correction, evaluated once on HSE06's orbitals. That is for the whole cell of 96 sites at 500 eV, without the cores' correlation, at the one k-point (½, ½, 0).", "known_error": "It missed 5 measured barriers in oxides by 0.47 eV on average (at worst 1.16 too low). Other k-points moved its change by up to 0.05 eV in five hops in Si and Ge.", "barrier_eV": 1.59, "each_run_with_its_scf": ["42.5 minutes on 32 vCPUs, with 41 GiB", "40.1 minutes on 32 vCPUs, with 41 GiB"]}, {"method": "CCSD(T) embedded in RPA+", "program": "dft", "how": "The value in RPA+ on HSE06's orbitals, plus the change when coupled cluster with singles, doubles and perturbative triples replaces it for 24 electrons on and around 1 N, 2 O and 4 Si, in the same cell and at the same k-point. It keeps about 8 to 11 virtual natural orbitals for each occupied one, with an MP2 correction for more. The rest of the crystal stays in RPA+.", "known_error": "It missed 5 measured barriers in oxides by 0.46 eV on average (at worst 1.13 too low). A larger region or more virtual orbitals moved it by up to 0.03 eV in five simple closed-shell hops.", "barrier_eV": 1.64, "each_run_with_its_scf_and_rpa": ["61.4 minutes on 32 vCPUs, with 41 GiB", "125.0 minutes on 32 vCPUs, with 41 GiB"]}], "warnings_in_those_runs": {"correlation_precision": "With these settings, the correlated method runs partly below double precision."}, "structures": {"about": "r²SCAN's places in the smaller cell, in Å, of the atoms near the change, at the minimum and then at the saddle, where like atoms are paired by nearness. The saddle needn't lie beside the minimum, so the arrows needn't show a single hop, and an atom's periodic image may be nearer to the guest than the place that is shown. A star marks CCSD(T)'s region.", "unit_cell_ang": [[6.582, 0.0, 0.0], [0.0, 6.582, 0.0], [0.0, 0.0, 5.971]], "supercell_ang": [[-6.582, 6.582, 5.971], [6.582, -6.582, 5.971], [6.582, 6.582, -5.971]], "atoms": ["N* 0.00 0.00 0.00 → 1.73 0.08 -0.36", "O* 3.38 -0.01 -0.69 → 4.06 -0.09 -0.84", "O* -2.51 0.19 1.59 → -0.60 -0.09 0.12", "Si* 3.37 -1.22 0.38 → 3.10 -0.98 0.27", "Si* 0.10 -1.21 -1.11 → 0.36 -0.98 -0.99", "Si* -3.15 1.78 1.87 → -3.19 2.04 1.87", "Si* -3.04 -1.11 0.49 → -3.24 -1.23 0.43", "Hf 0.05 2.01 0.39 → 0.20 1.82 0.34", "Hf 3.36 2.07 -1.11 → 3.26 1.82 -1.06", "Hf -0.01 -1.18 1.78 → 0.03 -1.24 1.88", "O -3.70 0.95 3.25 → -3.21 0.83 2.95", "Hf 3.38 -1.32 -2.64 → 3.43 -1.25 -2.61", "O -1.94 -1.94 1.43 → -2.11 -1.38 1.58", "Hf -3.19 -1.13 3.26 → -3.25 -1.28 3.42", "O -2.00 2.33 0.74 → -1.98 2.08 0.80", "O 3.37 -2.43 -0.70 → 3.25 -2.38 -0.70", "O 0.15 -2.48 -0.08 → 0.21 -2.38 -0.03", "O -4.43 -1.30 1.41 → -4.51 -1.24 1.44", "O -3.15 -0.02 -0.77 → -3.24 0.00 -0.65", "O 5.44 -1.22 -2.19 → 5.56 -1.38 -2.31", "O 3.37 0.80 -3.04 → 3.28 0.81 -3.06", "O 0.11 0.89 2.34 → 0.17 0.81 2.34", "O 2.17 -1.25 1.47 → 2.13 -1.41 1.61", "O 1.32 -1.25 -2.22 → 1.32 -1.41 -2.34", "O 4.60 -1.22 1.45 → 4.45 -1.09 1.43", "O -1.09 -1.30 -2.23 → -0.99 -1.09 -2.16", "O 1.29 2.06 -1.53 → 1.27 2.32 -1.58", "O 2.17 2.09 0.80 → 2.19 2.32 0.86", "O 5.46 2.06 -1.53 → 5.44 2.08 -1.52", "O -4.40 1.98 0.79 → -4.43 2.08 0.81", "O -1.15 2.11 -1.58 → -1.13 2.02 -1.55", "O 4.61 2.05 0.82 → 4.59 2.02 0.82", "O 6.66 -0.01 -0.03 → 6.70 0.00 -0.08", "Si 6.66 -1.22 -1.12 → 6.70 -1.23 -1.15", "O -1.16 -1.15 3.78 → -1.14 -1.21 3.81", "Si 3.38 2.07 1.87 → 3.40 2.14 1.90"]}, "run_times": ["r²SCAN single point, in the DFT code, 2 runs (97 atoms): 12 to 16 s each on 16 vCPUs (AMD EPYC).", "HSE06 single point, in the DFT code, 2 runs (97 atoms): 56 to 58 s each on 16 vCPUs (AMD EPYC).", "RPA+ single point on r²SCAN's orbitals, in the DFT code, 2 runs (97 atoms): 1,731 to 1,792 s each on 32 vCPUs (AMD EPYC).", "RPA+ single point on HSE06's orbitals, in the DFT code, 2 runs (97 atoms): 2,409 to 2,553 s each on 32 vCPUs (AMD EPYC).", "CCSD(T) within RPA+ single point on HSE06's orbitals, in the DFT code, 2 runs (97 atoms): 3,683 to 7,505 s each on 32 vCPUs (AMD EPYC, Intel Xeon)."]}